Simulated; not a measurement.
{"formula": "Sr4SbAsO", "space_group": "I4mm", "property": "point defect", "of": {"defect": "As vacancy"}, "method": {"name": "HSE06 supercell at one k-point, with the atoms held where r²SCAN+rVV10 left them after a search in PBEsol, and corrected for its size", "program": "VASP 6.6.1, with our DFT code for the band gap and the permittivities, and pydefect 0.10.1 for the correction", "known_error": "Seven anion vacancies' levels were 0.5 eV from measured ones on average."}, "notes": ["Charges from +3 to −1 were calculated, in a supercell of 56 atoms whose images lie 9.7 Å apart. There, at one mean-value k-point, away from Γ, VASP relaxed twelve defect structures with PBEsol, and then, with r²SCAN+rVV10, the best at each charge that the defect held. A relaxation stops, often at its first step in the second functional, once it is predicted to gain under 4 meV more in the first or 8 meV in the second, and that gain is counted. One that runs out of steps may have up to 50 meV left. The size correction (after Kumagai and Oba) uses a static permittivity of 14 to 21 by axis.", "A shallow level's depth isn't the hybrid's own, since the model takes its mass and permittivity from the study in r²SCAN.", "The remaining notes are on the crystal's structure and ground state.", "The gap in r²SCAN+rVV10 is typically 20 to 30% too narrow, by our tests.", "With spin–orbit coupling a gap in r²SCAN+rVV10 is usually too narrow, so it needn't be nearer the real one than the gap without."], "caution": "Some of these results are doubtful; see the notes after them.", "structure": {"cell": {"a": 4.871, "c": 17.063}, "sites": [["Sr", "2a", 0, 0, 0], ["Sr", "2a", 0, 0, 0.3498], ["Sr", "4b", 0, 0.5, 0.1608], ["Sb", "2a", 0, 0, 0.8039], ["As", "2a", 0, 0, 0.5317], ["O", "2a", 0, 0, 0.1465]], "relaxed_in": "r²SCAN+rVV10", "starting_structure": "a calculated one, made by putting other elements into a structure from the Materials Project or the Crystallography Open Database and relaxing it with the learned potential PET-OMat"}, "values": {"host_band_gap_eV": 1.74, "stable_charges": [3, 2, 1, 0], "transition_levels": [{"charges": "+3/+2", "above_valence_band_eV": 0.13, "below_conduction_band_eV": 1.61}, {"charges": "+2/+1", "above_valence_band_eV": 0.89, "below_conduction_band_eV": 0.85}, {"charges": "+1/0", "above_valence_band_eV": 1.73, "below_conduction_band_eV": 0.01, "kind": "shallow donor"}]}, "ground_state": {"method": "r²SCAN+rVV10", "program": "our DFT code", "energy_above_hull_meV_per_atom": 0, "magnetic_order": "none"}, "notes_on_the_results": {"notes": ["VASP then ran HSE06 on five of the defect's structures and on the perfect cell, with the atoms held. Those are the states that were stable in r²SCAN or might become so, and the hybrid hasn't tested any other charge. The valence-band top is the perfect cell's highest level, moved by r²SCAN's step from its k-point to the true top, and the gap of 1.7 eV is HSE06's by our DFT code. These values leave out spin–orbit coupling, which narrows the ground state's gap by 0.13 eV.", "As the Fermi level rises through the gap, the defect's charge goes from +3 to +2, then +1, then 0. (+3/+2) lies 0.13 eV above the valence-band top and 1.61 eV below the conduction-band bottom. (+2/+1) lies 0.89 eV above the valence-band top and 0.85 eV below the conduction-band bottom. (+1/0) is shallow: no deeper state of its electron was found, and a hydrogen-like model with a calculated band mass of 0.28 free-electron masses binds it by roughly 0.011 eV. No negative state was found to be stable in the gap (though the crossing (+1/−1) lies only 0.38 eV inside the conduction band).", "Counting from the valence-band top, the study from r²SCAN+rVV10's energies, in the same gap, has (+3/+2) at 0.05 eV; (+2/+1) at 0.86 eV; (+1/0) shallow, about 0.011 eV from the conduction-band bottom by a hydrogen-like model.", "At a charge of +3, its 9 nearest Sr (at first 3.11 to 3.49 Å away) move by 0.1 to 0.6 Å outwards. At a charge of +2, with one unpaired electron, its 9 nearest Sr (at first 3.11 to 3.49 Å away) move by 0.1 to 0.4 Å outwards. At a charge of +1, its 9 nearest Sr (at first 3.11 to 3.49 Å away) move about 0.1 Å outwards.", "That near the valence-band top, and at so high a charge, (+3/+2) may not lie in the gap at all, given the error of the correction for the cell's size. No search was made for a distortion that traps its electron on the host's atoms, and one so light is taken to stay free."]}, "run_times": {"this_property": ["Our DFT code, r²SCAN single point, 2 runs (7 atoms): 9 s (75 k-points) and 14 s (243 k-points) on 4 vCPUs (AMD EPYC).", "Our DFT code, r²SCAN single point with band energies, 6 runs (7 atoms, 75 k-points): from 7 s (bands at 6 k-points) to 19 s (bands at 50 k-points) on 4 vCPUs (AMD EPYC), summing to 62 s.", "Our DFT code, HSE06 single point (7 atoms, 72 k-points): 33 s on 16 vCPUs (AMD EPYC).", "Our DFT code, r²SCAN single point with band energies (7 atoms, 147 k-points, bands at 4 k-points): 13 s on 4 vCPUs (Intel Xeon).", "Our DFT code, r²SCAN DFPT Γ-point phonons, permittivity and Born charges with their ground state (7 atoms, 72 k-points, 576-point k-mesh for the density and further k-points of its own for the field's response): 1.9 min on 16 vCPUs (Intel Xeon).", "pydefect, finite-size charge corrections, 17 runs: 2 to 3 s each on 4 vCPUs, summing to 36 s.", "Its runs, timed or not, include those on the perfect crystal, and the semilocal search for the defect's structures."]}}